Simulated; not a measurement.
{"formula": "C14H18BrNOS", "space_group": "P2_1", "property": "electric field gradients and quadrupole couplings", "method": {"name": "r²SCAN+rVV10", "program": "dft", "known_error": "In our tests on 74 crystals, 83 quadrupole couplings of various elements lay typically 10% from the measured ones, and within 25% four times in five, though small ones can be far off."}, "notes": ["The gradients are for atoms at rest. Vzz is the tensor's principal value of largest size. A coupling is the size of eQVzz/h, for the isotope's tabulated quadrupole moment Q (Stone, IAEA, INDC(NDS)-0833, 2021). A site's number counts its element's sites in the structure's order.", "Our tests had no ²H, and no ¹⁴N in a molecule. Where water or a CH₃, NH₃ or NH₄ group turns, a measured coupling is an average, and can be far smaller.", "The remaining notes are on the crystal's structure and ground state.", "In a crystal of molecules, the gap in r²SCAN+rVV10 was typically 35 to 45% narrower than by G₀W₀ in our tests."], "caution": "Some of these results are doubtful; see the notes after them.", "structure": {"cell": {"a": 11.1, "b": 4.901, "c": 13.128, "beta": 92.37}, "sites": [["C", "2a", 0.0467, 0, 0.2354], ["C", "2a", 0.0342, 0.636, 0.1131], ["C", "2a", 0.0779, 0.5228, 0.7678], ["C", "2a", 0.0911, 0.154, 0.8903], ["C", "2a", 0.1046, 0.8077, 0.1761], ["C", "2a", 0.1184, 0.1262, 0.5321], ["C", "2a", 0.1457, 0.3482, 0.8305], ["C", "2a", 0.2018, 0.9202, 0.4842], ["C", "2a", 0.2403, 0.7955, 0.1821], ["C", "2a", 0.2997, 0.7678, 0.0827], ["C", "2a", 0.3076, 0.8304, 0.5541], ["C", "2a", 0.3836, 0.9407, 0.0528], ["C", "2a", 0.391, 0.0671, 0.5803], ["C", "2a", 0.4261, 0.661, 0.3191], ["H", "2a", 0.042, 0.174, 0.4801], ["H", "2a", 0.0998, 0.1366, 0.2842], ["H", "2a", 0.0761, 0.4836, 0.0662], ["H", "2a", 0.0818, 0.0486, 0.6027], ["H", "2a", 0.1215, 0.6759, 0.7228], ["H", "2a", 0.1453, 0.0187, 0.9387], ["H", "2a", 0.1643, 0.318, 0.5506], ["H", "2a", 0.1501, 0.7406, 0.4593], ["H", "2a", 0.2381, 0.0073, 0.415], ["H", "2a", 0.2755, -0.0249, 0.2223], ["H", "2a", 0.2741, 0.5934, 0.0353], ["H", "2a", 0.2757, 0.7414, 0.6247], ["H", "2a", 0.3583, 0.6697, 0.5167], ["H", "2a", 0.3448, 0.2239, 0.6229], ["H", "2a", 0.4107, 0.1148, 0.0996], ["H", "2a", 0.4266, 0.915, -0.0192], ["H", "2a", 0.4205, 0.162, 0.5098], ["H", "2a", 0.4888, 0.2754, 0.3466], ["O", "2a", 0.4412, 0.9089, 0.3229], ["N", "2a", 0.5039, 0.4778, 0.3586], ["S", "2a", 0.2903, 0.509, 0.2648], ["Br", "2a", 0.3167, 0.3787, 0.8326]], "relaxed_in": "r²SCAN+rVV10", "starting_structure": "a measured one from the Crystallography Open Database"}, "values": {"sites": {"C1": {"Vzz_1e21_V_per_m2": 2.87, "asymmetry": 0.07}, "C2": {"Vzz_1e21_V_per_m2": 2.8, "asymmetry": 0.07}, "C3": {"Vzz_1e21_V_per_m2": 2.55, "asymmetry": 0.22}, "C4": {"Vzz_1e21_V_per_m2": 2.63, "asymmetry": 0.22}, "C5": {"Vzz_1e21_V_per_m2": 2.49, "asymmetry": 0.53}, "C6": {"Vzz_1e21_V_per_m2": 0.33, "asymmetry": 0.48}, "C7": {"Vzz_1e21_V_per_m2": -3.47, "asymmetry": 0.62}, "C8": {"Vzz_1e21_V_per_m2": 0.65, "asymmetry": 0.98}, "C9": {"Vzz_1e21_V_per_m2": 2.99, "asymmetry": 0.47}, "C10": {"Vzz_1e21_V_per_m2": 2.71, "asymmetry": 0.73}, "C11": {"Vzz_1e21_V_per_m2": 0.52, "asymmetry": 0.66}, "C12": {"Vzz_1e21_V_per_m2": 2.99, "asymmetry": 0.31}, "C13": {"Vzz_1e21_V_per_m2": 3.22, "asymmetry": 0.2}, "C14": {"Vzz_1e21_V_per_m2": 2.51, "asymmetry": 0.43}, "H1": {"Vzz_1e21_V_per_m2": 2.83, "asymmetry": 0.02, "isotope": "2H", "quadrupole_coupling_size_MHz": 0.196, "highest_NQR_line_MHz": 0.148}, "H2": {"Vzz_1e21_V_per_m2": 2.84, "asymmetry": 0.07, "isotope": "2H", "quadrupole_coupling_size_MHz": 0.197, "highest_NQR_line_MHz": 0.151}, "H3": {"Vzz_1e21_V_per_m2": 2.85, "asymmetry": 0.07, "isotope": "2H", "quadrupole_coupling_size_MHz": 0.197, "highest_NQR_line_MHz": 0.151}, "H4": {"Vzz_1e21_V_per_m2": 2.79, "asymmetry": 0.02, "isotope": "2H", "quadrupole_coupling_size_MHz": 0.193, "highest_NQR_line_MHz": 0.146}, "H5": {"Vzz_1e21_V_per_m2": 2.91, "asymmetry": 0.07, "isotope": "2H", "quadrupole_coupling_size_MHz": 0.201, "highest_NQR_line_MHz": 0.154}, "H6": {"Vzz_1e21_V_per_m2": 2.83, "asymmetry": 0.06, "isotope": "2H", "quadrupole_coupling_size_MHz": 0.196, "highest_NQR_line_MHz": 0.15}, "H7": {"Vzz_1e21_V_per_m2": 2.82, "asymmetry": 0.02, "isotope": "2H", "quadrupole_coupling_size_MHz": 0.195, "highest_NQR_line_MHz": 0.147}, "H8": {"Vzz_1e21_V_per_m2": 2.75, "asymmetry": 0.03, "isotope": "2H", "quadrupole_coupling_size_MHz": 0.19, "highest_NQR_line_MHz": 0.144}, "H9": {"Vzz_1e21_V_per_m2": 2.71, "asymmetry": 0.02, "isotope": "2H", "quadrupole_coupling_size_MHz": 0.187, "highest_NQR_line_MHz": 0.142}, "H10": {"Vzz_1e21_V_per_m2": 2.59, "asymmetry": 0.02, "isotope": "2H", "quadrupole_coupling_size_MHz": 0.179, "highest_NQR_line_MHz": 0.135}, "H11": {"Vzz_1e21_V_per_m2": 2.82, "asymmetry": 0.06, "isotope": "2H", "quadrupole_coupling_size_MHz": 0.195, "highest_NQR_line_MHz": 0.149}, "H12": {"Vzz_1e21_V_per_m2": 2.72, "asymmetry": 0.02, "isotope": "2H", "quadrupole_coupling_size_MHz": 0.188, "highest_NQR_line_MHz": 0.142}, "H13": {"Vzz_1e21_V_per_m2": 2.72, "asymmetry": 0.02, "isotope": "2H", "quadrupole_coupling_size_MHz": 0.188, "highest_NQR_line_MHz": 0.142}, "H14": {"Vzz_1e21_V_per_m2": 2.7, "asymmetry": 0.06, "isotope": "2H", "quadrupole_coupling_size_MHz": 0.186, "highest_NQR_line_MHz": 0.143}, "H15": {"Vzz_1e21_V_per_m2": 2.86, "asymmetry": 0.05, "isotope": "2H", "quadrupole_coupling_size_MHz": 0.198, "highest_NQR_line_MHz": 0.151}, "H16": {"Vzz_1e21_V_per_m2": 2.93, "asymmetry": 0.04, "isotope": "2H", "quadrupole_coupling_size_MHz": 0.202, "highest_NQR_line_MHz": 0.154}, "H17": {"Vzz_1e21_V_per_m2": 2.65, "asymmetry": 0.07, "isotope": "2H", "quadrupole_coupling_size_MHz": 0.183, "highest_NQR_line_MHz": 0.141}, "H18": {"Vzz_1e21_V_per_m2": 3.19, "asymmetry": 0.21, "isotope": "2H", "quadrupole_coupling_size_MHz": 0.22, "highest_NQR_line_MHz": 0.177}, "O": {"Vzz_1e21_V_per_m2": -12.4, "asymmetry": 0.59, "isotope": "17O", "quadrupole_coupling_size_MHz": 7.68, "highest_NQR_line_MHz": 2.17}, "N": {"Vzz_1e21_V_per_m2": -7.75, "asymmetry": 0.28, "isotope": "14N", "quadrupole_coupling_size_MHz": 3.83, "highest_NQR_line_MHz": 3.14}, "S": {"Vzz_1e21_V_per_m2": -22.6, "asymmetry": 0.7, "isotope": "33S", "quadrupole_coupling_size_MHz": 37.9, "highest_NQR_line_MHz": 20.4}, "Br": {"Vzz_1e21_V_per_m2": 74.4, "asymmetry": 0.11, "Vzz_axis": "towards a neighbouring C", "isotope": "79Br", "quadrupole_coupling_size_MHz": 555, "highest_NQR_line_MHz": 278}}}, "ground_state": {"method": "r²SCAN+rVV10", "program": "dft", "energy_above_hull_meV_per_atom": 180, "magnetic_order": "none"}, "notes_on_the_results": {"notes": ["Among the atoms of Br, Vzz lies along 2 different directions.", "By Löwdin's projections, Br's p orbital along the axis of Vzz holds 1.20 electrons, and the two across it 1.94 each on average. These counts move charge from anions to cations, so they compare only between sites with like neighbours, and to about 0.03 electron. In our tests such counts followed large changes of a gradient, but not always those of about 10%.", "Where the asymmetry is near 1, Vzz's sign and axis say little.", "The remaining notes are on the crystal's structure and ground state.", "The crystal's relaxation moved far from the starting structure.", "Its volume ends 10% smaller and its cell's c ends 8% shorter than in the measured structure from which it began. The calculation leaves out thermal and zero-point expansion."]}, "run_times": {"this_property": ["r²SCAN+rVV10 single point with electric field gradients (72 atoms, 72 k-points): 19 s on 16 vCPUs (AMD EPYC).", "r²SCAN+rVV10 single point (72 atoms, 72 k-points): 50 s on 16 vCPUs (AMD EPYC).", "Together these used 18 vCPU-minutes."]}}